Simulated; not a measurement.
{"formula": "C12H8O2N4", "space_group": "C2/m", "property": "Bader charges", "method": {"name": "r²SCAN+rVV10, with Bader's analysis of the density", "program": "our DFT code", "known_error": "In our tests on over 100 crystals, our DFT code's and VASP's mean charges of an element differed by 0.01 e in the median, and by about 0.3 e at most, in perchlorates, where our DFT code's match a calculation with all the electrons."}, "notes": ["Sites are numbered by element in the order of the structure's list, and are given only where an element's atoms differ by 0.05 e or more.", "A Bader charge is not an oxidation state: in a salt it's usually smaller, and in an alloy it also counts how the atoms share the space.", "Our own script averages the atoms' charges, and gives any maximum of the density on a bond between two like atoms of a non-metal or metalloid to those atoms."], "caution": "The crystal's structure or ground state is in some doubt; see the notes after the results.", "values": {"mean_charges_e": {"C": 0.38, "H": 0.14, "O": -1.16, "N": -0.84}, "charges_of_unlike_sites_e": {"C1": 0.52, "C2": -0.01, "C3": 0.03, "C4": 0.34, "C5": 0.38, "C6": 1.04, "H1": 0.14, "H2": 0.14, "H3": 0.11, "H4": 0.16, "N1": -0.75, "N2": -0.94}, "mean_basin_volumes_Å3": {"C": 9.8, "H": 5.5, "O": 15.3, "N": 12.0}}, "structure": {"cell": {"a": 7.933, "b": 6.091, "c": 10.119, "beta": 99.57}, "sites": [["C", "4i", 0.0739, 0, 0.2942], ["C", "4i", 0.2115, 0, 0.4025], ["C", "4i", 0.3188, 0, 0.9754], ["C", "4i", 0.3551, 0, 0.3442], ["C", "4i", 0.3969, 0, 0.1046], ["C", "4i", 0.4116, 0, 0.8636], ["H", "4i", 0.062, 0, 0.704], ["H", "4i", 0.1805, 0, 0.9507], ["H", "4i", 0.2071, 0, 0.5085], ["H", "4i", 0.4892, 0, 0.3839], ["O", "4i", 0.334, 0, 0.748], ["N", "4i", 0.1266, 0, 0.177], ["N", "4i", 0.3013, 0, 0.2079]], "relaxed_in": "r²SCAN+rVV10", "starting_structure": "a measured one from the Crystallography Open Database"}, "ground_state": {"method": "r²SCAN+rVV10", "program": "our DFT code", "energy_above_hull_meV_per_atom": 347, "magnetic_order": "none"}, "notes_on_the_results": {"notes": ["The remaining notes are on the crystal's structure and ground state.", "Its volume ends 6% smaller than in the measured structure from which it began. The calculation leaves out thermal and zero-point expansion.", "In our tests on crystals of molecules, so narrow a gap in r²SCAN+rVV10 was typically 25 to 40% narrower than HSE06's, which may itself be too narrow."]}, "run_times": {"this_property": ["Our DFT code, r²SCAN+rVV10 single point with Bader charges (26 atoms, 192 k-points): 17 s on 16 vCPUs (AMD EPYC)."]}}